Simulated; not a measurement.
{"formula": "Y3Se2S", "space_group": "P-3m1", "property": "electric field gradients and quadrupole couplings", "method": {"name": "r²SCAN", "program": "dft", "known_error": "In our tests on 74 crystals, 83 quadrupole couplings of various elements lay typically 10% from the measured ones, and within 25% four times in five, though small ones can be far off."}, "notes": ["The gradients are for atoms at rest. Vzz is the tensor's principal value of largest size. A coupling is the size of eQVzz/h, for the isotope's tabulated quadrupole moment Q (Stone, IAEA, INDC(NDS)-0833, 2021). A site's number counts its element's sites in the structure's order."], "caution": "Some of these results are doubtful; see the notes after them.", "structure": {"cell": {"a": 4.008, "c": 9.893}, "sites": [["Y", "1a", 0, 0, 0], ["Y", "2d", "1/3", "2/3", 0.3479], ["Se", "2d", "1/3", "2/3", 0.8282], ["S", "1b", 0, 0, 0.5]], "relaxed_in": "r²SCAN", "starting_structure": "a calculated one from the Open Quantum Materials Database"}, "values": {"sites": {"Y1": {"Vzz_1e21_V_per_m2": -0.45, "asymmetry": 0.0}, "Y2": {"Vzz_1e21_V_per_m2": 0.33, "asymmetry": 0.0}, "Se": {"Vzz_1e21_V_per_m2": 1.12, "asymmetry": 0.0}, "S": {"Vzz_1e21_V_per_m2": -0.61, "asymmetry": 0.0, "Vzz_axis": "along c", "isotope": "33S", "quadrupole_coupling_size_MHz": 1.03, "highest_NQR_line_MHz": 0.515}}}, "ground_state": {"method": "r²SCAN", "program": "dft", "energy_above_hull_meV_per_atom": 16, "magnetic_order": "none"}, "notes_on_the_results": {"notes": ["By Löwdin's projections, S's p orbital along the axis of Vzz holds 1.58 electrons, and the two across it 1.56 each on average. These counts move charge from anions to cations, so they compare only between sites with like neighbours, and to about 0.03 electron. In our tests an imbalance of under 0.2 electron followed the gradient poorly.", "At Y1, Y2 and Se, a coarser mesh of k-points may change the gradient by up to a quarter, or by 0.04 × 10²¹ V/m² where it is small."]}, "run_times": {"this_property": ["r²SCAN single point with electric field gradients (6 atoms, 3,087 k-points): 10 s on 16 vCPUs (AMD EPYC).", "r²SCAN single point with electric field gradients (6 atoms, 1,701 k-points): 19 s on 4 vCPUs (AMD EPYC).", "r²SCAN single point (6 atoms, 735 k-points): 12 s on 4 vCPUs (AMD EPYC).", "Together these used 4.7 vCPU-minutes."]}}